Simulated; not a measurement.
{"formula": "PdAgAu4", "space_group": "P-1", "property": "orbital make-up of the electronic states", "method": {"name": "r²SCAN, with Löwdin's projections of the states", "program": "our DFT code", "known_error": "In our tests on 61 crystals, our DFT code and VASP agreed within 0.05 eV on a centre and 1 point on a share nine times in ten, but another choice of orbitals often changes a share by 10 to 60% of itself, and typically moves a centre by 0.1 eV, or by 0.3 for an early metal's d and 0.7 for a metal's p."}, "notes": ["Our DFT code projects the states on free atoms' orbitals, made orthogonal by Löwdin's method, and our own script averages over energy, so counts and shares are approximate.", "A shell's centre is the mean energy of the middle 80% of its filled states, over all its element's atoms, and its marks are the means around their 10% and 90% points. Its count includes its share of the bonds, so a formally empty shell has one too.", "Energies are from the Fermi level, and states are counted down to −12 eV. A shell may have gaps between its marks, so its centre is a mean and needn't be a level. Weight in a distant band can pull a mark far out, and the centre too.", "Densities of states are of both spins, and are converged to about 5%, except beside narrow peaks and in dips. Those at the Fermi level are averaged over about 0.1 eV, so beside a steep edge they take in its tail.", "These states are calculated without spin–orbit coupling, which would split Au 5d."], "caution": "Some of these results are doubtful; see the notes after them.", "structure": {"cell": {"a": 4.954, "b": 5.632, "c": 8.595, "alpha": 104.9, "beta": 90.21, "gamma": 116.98}, "sites": [["Pd", "2i", 0.0393, 0.249, 0.4557], ["Ag", "2i", 0.4536, 0.7487, 0.0434], ["Au", "2i", 0.0394, 0.2465, 0.7858], ["Au", "2i", 0.0437, 0.2475, 0.1252], ["Au", "2i", 0.4525, 0.7436, 0.7062], ["Au", "2i", 0.4611, 0.751, 0.3796]], "relaxed_in": "r²SCAN", "starting_structure": "a calculated one from the Alexandria database"}, "values": {"filled_shells": {"Pd 4d": {"electrons_per_atom": 9.5, "centre_eV": -2.09, "lower_mark_eV": -4.8, "upper_mark_eV": -0.8}, "Ag 4d": {"electrons_per_atom": 9.9, "centre_eV": -4.56, "lower_mark_eV": -6.2, "upper_mark_eV": -2.8}, "Au 5d": {"electrons_per_atom": 9.8, "centre_eV": -4.18, "lower_mark_eV": -6.1, "upper_mark_eV": -2.1}}, "states_at_the_fermi_level_per_eV_per_atom": 0.28, "mean_states_per_eV_per_atom_in_ranges_from_the_fermi_level": {"−1.5 to 0 eV": 0.74, "−0.3 to 0 eV": 0.32, "0 to 0.3 eV": 0.29, "0 to 1.5 eV": 0.27}, "shares_at_the_fermi_level_percent": {"Pd 4d": 20, "Au 5d": 20, "Ag 4d": 2, "the rest": 57}, "states_at_the_fermi_level_per_eV_per_atom_of_its_element": {"Pd 4d": 0.35, "Ag 4d": 0.042, "Au 5d": 0.085}}, "ground_state": {"method": "r²SCAN", "program": "our DFT code", "energy_above_hull_meV_per_atom": 17, "magnetic_order": "none"}, "notes_on_the_results": {"notes": ["Within 1.5 eV of the Fermi level the density of states, per eV and atom and averaged over about 0.1 eV, is highest (1.36) at the lower end of that range. Within 1.5 eV of the Fermi level it is lowest (0.26) at +0.60 eV.", "The rest of the states lies in shells that aren't named, such as most elements' outer s, or in no orbital, as between the atoms. At the Fermi level it is so large that the named shells are a poor description. Most metals' empty p shells aren't projected on, so their neighbours' counts and shares take in part of that weight."]}, "run_times": {"this_property": ["Our DFT code, r²SCAN single point with density of states (12 atoms, 320 k-points, 1,680-point k-mesh for the density of states): 1.7 min on 16 vCPUs (AMD EPYC)."]}}